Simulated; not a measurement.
{"formula": "PbVTeO6", "space_group": "P-31c", "property": "refractive index and optical absorption", "method": {"name": "r²SCAN by independent particles, moved to HSE06's gap, without excitons, local fields, phonons or spin–orbit coupling", "program": "dft", "known_error": "We have no test on magnets, and in our tests on 54 other crystals with direct gaps over 1.2 eV, it missed the refractive index measured below the gap by 3% on average."}, "notes": ["The onsets share the error of HSE06's gap. In our tests on seven magnetic oxides of Ti or V, HSE06's gap was 0.9 to 2.2 eV wider than the measured one.", "The remaining notes are on the crystal's structure and ground state.", "r²SCAN can choose the wrong magnetic order, or give one to a crystal that really has none."], "caution": "Some of these results are doubtful; see the notes after them.", "structure": {"cell": {"a": 5.185, "c": 10.691}, "sites": [["Pb", "2b", 0, 0, 0], ["V", "2c", "1/3", "2/3", 0.25], ["Te", "2d", "2/3", "1/3", 0.25], ["O", "12i", -0.0002, 0.3899, 0.6486]], "relaxed_in": "r²SCAN", "starting_structure": "a calculated one from the Alexandria database"}, "values": {"refractive_index_at_long_wavelengths": 2.11, "electronic_permittivity": 4.47, "refractive_index_at_589_nm": 2.19, "refractive_index_at_589_nm_by_polarisation": {"across c": 2.22, "along c": 2.14}, "birefringence_at_long_wavelengths": 0.062, "birefringence_at_589_nm": 0.086, "abbe_number": 16, "onset_of_direct_absorption_at_1_per_μm_eV": 2.88, "onset_above_band_gap_eV": 0.03, "onset_of_direct_absorption_at_10_per_μm_eV": 4.21, "direct_absorption_at_589_nm_per_μm": 0, "efficiency_of_an_ideal_solar_cell_0.5_μm_thick_by_direct_absorption_percent": 5.2}, "ground_state": {"method": "r²SCAN", "program": "dft", "energy_above_hull_meV_per_atom": 27, "magnetic_order": "antiferromagnetic"}, "notes_on_the_results": {"notes": ["Every transition is moved up by 1.96 eV, which makes the least direct gap 2.85 eV, as in HSE06. That is also its band gap.", "The transition across r²SCAN's least direct gap is forbidden or nearly so: its Kane energy 2|p|²/m is under 0.01 eV. The first transition at that point whose mean Kane energy is 1 eV or more lies 1.89 eV higher.", "Some polarisation reaches 1 per μm at 2.85 eV, and at 3.01 eV all of them do, a spread of 0.16 eV. By axis, it is first reached at 2.87 eV across c and 3.01 eV along c.", "Up to 10 eV, the mean ε₂, smoothed by 0.1 eV, has peaks of 0.80 at 3.1 eV, 0.65 at 3.7 eV, 2.8 at 4.4 eV and 6.6 at 8.2 eV.", "Sunlight (AM1.5G) offers 2.7 mA/cm² above the band gap of 2.85 eV, of which a film 500 nm thick on a mirror, with no reflection at its front, absorbs 2.2. With only the radiative loss of a perfect absorber with that gap, a film's efficiency would be 5.2%. That is as uncertain as the absorption near the edge.", "The shift exceeds the gap that it corrects, so the strength of the absorption near the edge is uncertain. Where that absorption is strong, the index is uncertain too, even at long wavelengths. In a magnet one shift for all transitions is crude, and those within an ion's own shell, which colour many such crystals, are missing. Its magnetic order, with its orbitals, has less symmetry than the given structure, and so adds to any difference between polarisations. Domains, or warmth, would average that part out. If p, d or f levels of Pb and Te form a band edge, spin–orbit coupling mixes them, which can brighten a weak or forbidden transition, though not one that parity forbids, and can shrink the spread between polarisations.", "The order of its spins splits polarisations that the given structure makes alike, so the spread of the onsets is unsure, and the birefringence may owe something to that order.", "The remaining notes are on the crystal's structure and ground state.", "The ground state's band edges weren't searched for again with spin–orbit coupling, so its gap with that may be too wide.", "Without a U, the gap in r²SCAN of a compound with moments on an open d shell can be several times too narrow."]}, "run_times": {"this_property": ["HSE06 single point with band energies (36 atoms, 16 k-points, bands at 6 k-points, spin-polarised): 72 s on 16 vCPUs (AMD EPYC).", "r²SCAN single point with independent-particle optics (36 atoms, 128 k-points, 285 bands, k·p interpolation between the k-points, spin-polarised): 2.9 min on 16 vCPUs (Intel Xeon).", "r²SCAN single point with independent-particle optics (36 atoms, 128 k-points, 1 k-point for the optics, 66 empty bands, spin-polarised): 2.4 min on 16 vCPUs (Intel Xeon).", "Together these used 1.7 vCPU-hours."]}}